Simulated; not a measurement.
{"formula": "UO", "space_group": "Fm-3m", "property": "relaxed structure and ground state", "method": {"name": "HSEsol", "program": "dft", "in_general": "The crystal is relaxed with density functional theory in a plane-wave PAW code, using HSEsol, a hybrid of PBEsol with a quarter of exact exchange at short range, with spin. DFT starts from a learned potential's guess (PET-MAD or PET-OMat) where that lies near the starting structure, and from the starting structure too where the guess goes far. A few collinear magnetic orders are tried wherever a moment survives, and the relaxation keeps the starting symmetry unless such an order lowers it. All this is at 0 K, for perfectly ordered crystals, without zero-point energy, spin–orbit coupling, a Hubbard U or long-range dispersion forces. Here r²SCAN relaxes each crystal first and searches its magnetic orders. HSEsol then relaxes it again on a coarser k-mesh, and its energy is corrected to the usual mesh by the change that r²SCAN shows between the two. In HSE06, where we tested it, that leaves an error of about 2 meV per atom in an insulator, and up to 20 in a metal. Where both functionals give a crystal no moments and a gap of over 0.15 eV, and r²SCAN shows that the coarser mesh displaces its structure, that is corrected in the same way.", "caveats": ["Elemental U has several states of the f electrons in HSEsol, and we haven't checked that the lowest is found. So a formation energy is less sure than usual.", "The moments on uranium are the spins alone, without the orbital moment, which opposes the spin and is usually as large or larger. The real moments on uranium, and their order, may be quite different, and in many such metals they vanish.", "HSEsol keeps HSE06's screening length, which HSE06's authors chose partly by its agreement with 13 solids' measured band gaps.", "Rock-salt UO is known only with some C or N in place of O. This is the ideal pure compound."]}, "notes": ["The moments on uranium are the spins alone, without the orbital moment, which opposes the spin and is usually as large or larger. The real moments on uranium, and their order, may be quite different, and in many such metals they vanish.", "Uranium has no stable isotope, so this crystal is radioactive.", "HSEsol began from r²SCAN's result, and ran on a coarser k-mesh. Its energy is corrected to the usual mesh by the change that r²SCAN shows between the two, which in a metal leaves it uncertain by 5 to 20 meV per atom.", "Elemental U has several states of the f electrons in HSEsol, and we haven't checked that the lowest is found. So a formation energy is less sure than usual."], "values": {"volume_Å3_per_atom": 14.16, "density_g_per_cm3": 14.89, "formation_energy_eV_per_atom": -2.638, "band_gap_eV": 0.0, "magnetic_order": "ferromagnetic", "net_spin_moment_μB_per_formula_unit": 2.17, "largest_atomic_spin_moment_μB": 1.76}, "structure": {"cell": {"a": 4.839}, "sites": [["U", "4a", 0, 0, 0], ["O", "4b", 0.5, 0.5, 0.5]], "relaxed_in": "HSEsol", "starting_structure": "a calculated one from the Materials Project", "before_relaxation": {"space_group": "Fm-3m", "cell": {"a": 4.863}, "sites": [["U", "4a", 0, 0, 0], ["O", "4b", 0.5, 0.5, 0.5]]}}, "notes_on_the_results": {"notes": ["Relaxed UO: space group Fm-3m, 2 atoms in the primitive cell, 14.16 Å³ per atom, 14.89 g/cm³", "Neighbours: U has 6 O at 2.42 Å [UO₆ octahedron]. O has 6 U at 2.42 Å. The shortest U–U distance is 3.42 Å.", "Formation energy: −2.638 eV per atom, from α-U (space group Cmcm) and O₂ molecules.", "Magnetism: ferromagnetic, with a net moment of 2.17 μB per formula unit (μ₀M = 0.893 T). The pairs that O bridges at over 140° are U–O–U at 4.84 Å (180°). The moments within atomic spheres, whose radii are about 0.4 of each atom's shortest bond and so grow with it, are U 1.76 μB. This order is the lowest that a search in r²SCAN found from 21 collinear starts.", "The d or f electrons can settle in several states. Started from orbitals that a U had ordered, they end 30 meV per atom lower than from the usual start, before HSEsol moves any atom, and that state is given. The U itself isn't in the result.", "This state strains the crystal by up to 1.7%, which is averaged out in the structure above. Before that averaging, U has 6 O (4 at 2.40 and 2 at 2.46 Å).", "r²SCAN had relaxed the crystal to 14.48 Å³ per atom.", "Band gap (HSEsol): none, so it is a metal."]}, "run_times": {"this_calculation": ["The learned potential PET-OMat, first guess at the structure, which DFT may not use (2 atoms): 12 s on 4 vCPUs (AMD EPYC).", "r²SCAN single point, 29 runs: from 2 s (2 atoms, 9×9×9 k-mesh, light settings) to 29 s (8 atoms, 216 k-points, spin-polarised, light settings) on 4 vCPUs, summing to 5.3 min.", "r²SCAN single point, 3 runs (spin-polarised): from 32 s (4 atoms, 4,000 k-points) to 57 s (2 atoms, 7,744 k-points) on 16 vCPUs (Intel Xeon), summing to 2.1 min.", "r²SCAN relaxation, 5 runs (spin-polarised): from 18 s (2 atoms, 15×15×15 k-mesh, 5 steps) to 2.1 min (2 atoms, 15×15×15 k-mesh, 11 steps) on 4 vCPUs, summing to 4.7 min.", "r²SCAN relaxation, 9 runs (spin-polarised): from 38 s (2 atoms, 20×20×20 k-mesh, 6 steps) to 5.9 min (4 atoms, 3,600 k-points, 9 steps) on 16 vCPUs, summing to 14 min.", "r²SCAN+U single point, 14 runs: from 3 s (2 atoms, 7×7×7 k-mesh, spin-polarised) to 36 s (8 atoms, 256 k-points, spin-polarised, light settings) on 4 vCPUs (Intel Xeon), summing to 2.3 min.", "r²SCAN+U single point (4 atoms, 4,000 k-points, spin-polarised): 33 s on 16 vCPUs (Intel Xeon).", "r²SCAN+U search for the lowest filling of the orbitals, 2 runs (spin-polarised, light settings): 4 s (4 atoms, 49 k-points) and 5 s (2 atoms, 5×5×5 k-mesh) on 4 vCPUs (Intel Xeon).", "HSEsol single point, 2 runs (2 atoms, 12×12×12 k-mesh, spin-polarised): 3.0 to 15 min each on 16 vCPUs (Intel Xeon).", "PBEsol+U single point, 4 runs (2 atoms, 108 k-points, spin-polarised): 2 to 11 s each on 4 vCPUs (Intel Xeon), summing to 27 s.", "PBEsol+U search for the lowest filling of the orbitals (2 atoms, 108 k-points, spin-polarised, light settings): 8 s on 4 vCPUs (Intel Xeon).", "HSEsol relaxation, 2 runs (2 atoms, 12×12×12 k-mesh, spin-polarised): 9.8 min (2 steps) and 31 min (7 steps) on 16 vCPUs (Intel Xeon).", "Together these used 21 vCPU-hours."]}}